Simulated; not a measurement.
{"formula": "La2Pd5Cu2In", "space_group": "P4/mbm", "property": "Bader charges", "method": {"name": "r²SCAN, with Bader's analysis of the density", "program": "our DFT code", "known_error": "In our tests on over 100 crystals, our DFT code's and VASP's mean charges of an element differed by 0.01 e in the median, and by about 0.3 e at most, in perchlorates, where our DFT code's match a calculation with all the electrons."}, "notes": ["Sites are numbered by element in the order of the structure's list, and are given only where an element's atoms differ by 0.05 e or more.", "A Bader charge is not an oxidation state: in a salt it's usually smaller, and in an alloy it also counts how the atoms share the space.", "Our own script averages the atoms' charges, and gives any maximum of the density on a bond between two like atoms of a non-metal or metalloid to those atoms.", "Electrons between the atoms, as in an electride, count as an atom's unless the density has a maximum there."], "structure": {"cell": {"a": 9.706, "c": 3.879}, "sites": [["La", "4g", 0.1763, 0.6763, 0], ["Pd", "2c", 0, 0.5, 0.5], ["Pd", "8j", 0.0657, 0.2098, 0.5], ["Cu", "4g", 0.3787, 0.8787, 0], ["In", "2a", 0, 0, 0]], "relaxed_in": "r²SCAN", "starting_structure": "a calculated one from the Alexandria database"}, "values": {"mean_charges_e": {"La": 1.54, "Pd": -0.64, "Cu": -0.1, "In": 0.31}, "charges_of_unlike_sites_e": {"Pd1": -0.58, "Pd2": -0.65}, "mean_basin_volumes_Å3": {"La": 20.0, "Pd": 19.6, "Cu": 12.6, "In": 19.4}}, "ground_state": {"method": "r²SCAN", "program": "our DFT code", "energy_above_hull_meV_per_atom": 19, "magnetic_order": "none"}, "run_times": {"this_property": ["Our DFT code, r²SCAN single point with Bader charges (20 atoms, 252 k-points): 16 s on 16 vCPUs (AMD EPYC)."]}}